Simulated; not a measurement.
{"material": "amorphous Al₀.₈Mg₀.₂O₁.₄ on monolayer MoSe₂", "family": "amorphous insulators on monolayer channels", "design": {"channel": "MoSe2", "host": "Al", "guest": "Mg", "share": 0.2, "nitrogen": 0}, "what": "one periodic stack of amorphous Al₀.₈Mg₀.₂O₁.₄ and monolayer MoSe₂, with two interfaces", "formula": "Al48Mg12Mo12H8O88Se24", "method": "A stack is periodic, with one perfect trigonal prismatic sheet of 12 formula units between the two faces of a film of the insulator. The film was melted and quenched alone by the learned potential PET-MAD, with every mass set to 25 u, and four hydrogens on each face, which extra anions balance (two H₂O in an oxide). Restraints kept it within 21 Å, the anions apart, and each hydrogen on an anion near its face. That potential, with D3's dispersion, laid the sheet on the film and set the stack's height. Then r²SCAN+rVV10 relaxed its atoms for up to about eight steps at Γ, and r²SCAN at one other k-point lined up the sheet and the film's middle by the potentials at their atoms. The insulator's edges are medians over 6 cells of the glass alone, which PET-MAD quenched and r²SCAN relaxed. They are from PBE0 with 1/ε∞ of exact exchange, in one snapshot of PET-MAD's zero-point and 300 K vibrations. The sheet is cut from the 2H crystal, as r²SCAN+rVV10 relaxes that. Its edges are the free sheet's in HSE06, each moved as spin–orbit coupling moves r²SCAN's. The code is our DFT code, but for the crystal, the spin–orbit shifts and the glass's ε∞, which are VASP's.", "check_against_measurements": {"summary": "This method failed its check, against 20 barriers for holes by photoemission on MoS₂ and WS₂ of one or more layers. A change of insulator was 1.31 eV off (root mean square), where 0.5 was allowed and predicting no change gives 1.28. The values were 1.0 eV off, and the worst, one each of TiO₂ and ZnO, 2.5 eV. Three changes of channel on silica were 0.95 eV off, against 0.57. Six conduction edges by internal photoemission were from 0.4 eV too low to 1.4 eV too high. These figures are from before hydrogen was tethered to the anions in the melt. The channel's gap, which the barrier for electrons subtracts, is unchecked, as are the density, the permittivity and the bonds.", "properties": {}}, "caveats": ["The barriers rest on the dipoles of the film's faces, which the potential and the assumed amount of hydrogen set, and the standard errors leave that out. The potential feels no long-range field, and nothing keeps a film unpolarised. So a stack's barriers are for the film's middle, between faces whose own can differ by 2 eV. An insulator that is grown on a sheet may meet it quite differently, and its screening of the sheet's gap isn't included.", "A stack has a gap if r²SCAN gives it over 0.3 eV at its one k-point. The others are averaged in, and the mean is unsound if they are the majority.", "By our own rule, a cell is partly crystallised if its cations' strongest Bragg peak is over half a perfect crystal's. Glassy ones have 0.15 to 0.4 of it, and some lie between.", "The hybrid's gaps of these glasses can miss those of real films by about 2 eV either way. Silica's is 9.9 eV against a measured 8.9 (Afanas'ev and Stesmans, 2000).", "The quick quench leaves defects in some films, such as molecules of water, or silicon with under four anions."], "this_stack": {"electron_barrier_ev": 1.306, "hole_barrier_ev": 3.878, "r2scan_gap_at_one_k_point_ev": 2.0}, "mean_of_all_stacks": {"electron_barrier_ev": 2.07, "hole_barrier_ev": 3.113, "percent_with_a_gap": 100.0}, "partly_crystallised": false, "strongest_bragg_peak_of_the_cations": 0.182, "closest_pair_across_without_hydrogen": {"atoms": "Se–O", "angstrom": 2.96}, "hydrogens_on_no_anion": 0, "oxygens_with_two_or_more_hydrogens": 0, "quench_ps": 13.8, "structure_from_learned_potential": {"lattice_angstrom": [[11.46, 0.0, 0.0], [-5.73, 9.924, 0.0], [0.0, 0.0, 26.866]], "sites_fractional": [["Mo", 0.1685, 0.6673, 0.066], ["Se", 0.8349, 0.3332, 0.0046], ["Se", 0.8349, 0.3344, 0.1279], ["Mo", 0.335, 0.0005, 0.0658], ["Se", 0.0018, 0.6663, 0.004], ["Se", 0.0019, 0.6676, 0.1274], ["Mo", 0.1686, 0.168, 0.0657], ["Se", 0.8341, 0.8343, 0.0044], ["Se", 0.8351, 0.8332, 0.1278], ["Mo", 0.3356, 0.5014, 0.0664], ["Se", 0.0017, 0.1667, 0.0052], ["Se", 0.0023, 0.1675, 0.1282], ["Mo", 0.5014, 0.8338, 0.0666], ["Se", 0.1681, 0.4998, 0.0046], ["Se", 0.1681, 0.5009, 0.1277], ["Mo", 0.5022, 0.3343, 0.0663], ["Se", 0.1678, 0.0001, 0.0043], ["Se", 0.166, 0.0001, 0.1258], ["Mo", 0.6678, 0.6669, 0.0662], ["Se", 0.3359, 0.3352, 0.0047], ["Se", 0.335, 0.3339, 0.1277], ["Mo", 0.835, 0.0006, 0.0668], ["Se", 0.5017, 0.6677, 0.0046], ["Se", 0.502, 0.6674, 0.128], ["Mo", 0.6678, 0.1676, 0.0666], ["Se", 0.3356, 0.834, 0.0043], ["Se", 0.3341, 0.8342, 0.1276], ["Mo", 0.8352, 0.5005, 0.066], ["Se", 0.5021, 0.1676, 0.0045], ["Se", 0.5001, 0.167, 0.128], ["Mo", 0.0005, 0.8323, 0.0654], ["Se", 0.6686, 0.5006, 0.0046], ["Se", 0.6687, 0.5008, 0.1276], ["Mo", 0.0015, 0.3337, 0.0663], ["Se", 0.6689, 0.0013, 0.0058], ["Se", 0.6679, 0.0009, 0.1282], ["Mg", 0.7913, 0.8491, 0.6804], ["Mg", 0.4942, 0.7599, 0.6391], ["Al", 0.9057, 0.1819, 0.6303], ["Al", 0.7778, 0.3068, 0.6112], ["O", 0.8094, 0.316, 0.463], ["O", 0.2471, 0.2617, 0.4532], ["O", 0.0121, 0.2261, 0.5793], ["O", 0.9948, 0.0431, 0.4695], ["Al", 0.351, 0.4052, 0.4167], ["O", 0.8905, 0.0534, 0.6685], ["Al", 0.0654, 0.7981, 0.6547], ["Al", 0.6634, 0.9536, 0.8316], ["O", 0.9638, 0.991, 0.8455], ["O", 0.0275, 0.1563, 0.7416], ["Al", 0.9501, 0.2292, 0.3586], ["O", 0.7513, 0.1411, 0.6021], ["Al", 0.7137, 0.774, 0.367], ["Mg", 0.7535, 0.3962, 0.5132], ["O", 0.0276, 0.7993, 0.4848], ["O", 0.0442, 0.3849, 0.392], ["O", 0.7276, 0.1477, 0.7275], ["O", 0.2949, 0.3678, 0.2628], ["Al", 0.1264, 0.0223, 0.8701], ["Al", 0.6411, 0.9956, 0.3809], ["O", 0.2213, 0.1132, 0.7272], ["Al", 0.5494, 0.3252, 0.6288], ["Mg", 0.379, 0.609, 0.5005], ["Al", 0.6743, 0.5269, 0.4356], ["Al", 0.2693, 0.2742, 0.8634], ["O", 0.763, 0.7215, 0.4252], ["O", 0.6802, 0.316, 0.664], ["O", 0.6049, 0.129, 0.5146], ["O", 0.1534, 0.5375, 0.7144], ["O", 0.5629, 0.0187, 0.4336], ["O", 0.3953, 0.2018, 0.5963], ["O", 0.4323, 0.1799, 0.3003], ["Al", 0.0483, 0.058, 0.6915], ["Al", 0.4847, 0.1476, 0.5516], ["Al", 0.9624, 0.1515, 0.8515], ["O", 0.4322, 0.9986, 0.7008], ["O", 0.1735, 0.1756, 0.6454], ["O", 0.2656, 0.8734, 0.4372], ["Al", 0.8486, 0.0839, 0.7441], ["O", 0.3648, 0.0878, 0.5011], ["O", 0.2873, 0.3661, 0.7387], ["O", 0.2207, 0.9503, 0.6298], ["O", 0.9223, 0.2078, 0.9041], ["Al", 0.9291, 0.7314, 0.4294], ["O", 0.7597, 0.0381, 0.5041], ["O", 0.5939, 0.8646, 0.5789], ["Al", 0.6291, 0.0236, 0.5591], ["Mg", 0.4045, 0.5146, 0.3123], ["O", 0.3369, 0.7548, 0.5118], ["O", 0.5233, 0.4524, 0.4008], ["O", 0.2365, 0.9861, 0.2249], ["O", 0.1444, 0.0842, 0.3073], ["Mg", 0.5177, 0.4336, 0.7636], ["O", 0.9891, 0.6031, 0.646], ["O", 0.3203, 0.5356, 0.4323], ["Al", 0.1945, 0.5612, 0.3933], ["O", 0.2922, 0.5803, 0.336], ["Al", 0.2548, 0.681, 0.5691], ["O", 0.889, 0.4494, 0.7378], ["O", 0.568, 0.6367, 0.5299], ["O", 0.3063, 0.3442, 0.3536], ["O", 0.6007, 0.6529, 0.321], ["O", 0.6509, 0.3762, 0.7692], ["O", 0.9021, 0.7333, 0.8023], ["Mg", 0.831, 0.5309, 0.7895], ["Al", 0.2209, 0.0882, 0.6017], ["Al", 0.0546, 0.3783, 0.5485], ["O", 0.1962, 0.7896, 0.7913], ["O", 0.0343, 0.3114, 0.4852], ["O", 0.8008, 0.1404, 0.3947], ["O", 0.4379, 0.1339, 0.3961], ["Al", 0.4198, 0.032, 0.4487], ["O", 0.6396, 0.3055, 0.5752], ["Al", 0.1801, 0.7391, 0.4854], ["O", 0.6646, 0.7959, 0.8201], ["Mg", 0.4449, 0.2837, 0.36], ["O", 0.9886, 0.8851, 0.6843], ["O", 0.8042, 0.5727, 0.5479], ["O", 0.5502, 0.9184, 0.7831], ["Mg", 0.9373, 0.0723, 0.5345], ["O", 0.1932, 0.1613, 0.9109], ["Al", 0.1702, 0.2552, 0.3081], ["Al", 0.2673, 0.0489, 0.2835], ["O", 0.8526, 0.8842, 0.3341], ["O", 0.5632, 0.007, 0.329], ["Al", 0.5626, 0.7632, 0.7571], ["O", 0.1155, 0.8708, 0.8766], ["O", 0.9154, 0.4188, 0.5646], ["O", 0.8214, 0.0947, 0.8104], ["O", 0.1297, 0.2762, 0.8307], ["O", 0.9246, 0.3328, 0.6546], ["O", 0.6635, 0.7207, 0.6329], ["O", 0.8156, 0.9113, 0.7489], ["O", 0.3294, 0.7637, 0.6246], ["Al", 0.0578, 0.7518, 0.8311], ["O", 0.1111, 0.6849, 0.5489], ["Al", 0.3027, 0.5247, 0.7162], ["Al", 0.7163, 0.1383, 0.4647], ["O", 0.6553, 0.86, 0.4021], ["O", 0.4241, 0.4113, 0.8397], ["Al", 0.9525, 0.6058, 0.5802], ["Al", 0.0738, 0.2068, 0.4446], ["Al", 0.9821, 0.8502, 0.5414], ["Al", 0.9775, 0.4099, 0.4479], ["Al", 0.2292, 0.7054, 0.7431], ["Al", 0.1746, 0.2089, 0.7762], ["O", 0.2794, 0.9375, 0.3278], ["O", 0.5707, 0.4797, 0.6071], ["Al", 0.0146, 0.9864, 0.3528], ["Al", 0.9954, 0.4862, 0.6869], ["O", 0.4805, 0.021, 0.5925], ["O", 0.0381, 0.1429, 0.3817], ["O", 0.1831, 0.7936, 0.6996], ["O", 0.5793, 0.6157, 0.731], ["Al", 0.5465, 0.557, 0.6626], ["Al", 0.7259, 0.3115, 0.727], ["Mg", 0.2599, 0.9609, 0.7418], ["Al", 0.3611, 0.9283, 0.6398], ["O", 0.606, 0.4336, 0.4906], ["Al", 0.674, 0.7743, 0.5689], ["O", 0.6392, 0.9952, 0.89], ["O", 0.1064, 0.5769, 0.4562], ["Al", 0.8421, 0.849, 0.8061], ["O", 0.0445, 0.8613, 0.3855], ["O", 0.8388, 0.5546, 0.4269], ["Al", 0.631, 0.5253, 0.5455], ["O", 0.219, 0.5138, 0.557], ["O", 0.476, 0.3632, 0.685], ["Al", 0.1854, 0.8307, 0.3765], ["O", 0.5945, 0.8627, 0.6978], ["Mg", 0.195, 0.0809, 0.4849], ["Al", 0.453, 0.0626, 0.3383], ["Al", 0.3026, 0.2638, 0.6899], ["O", 0.3735, 0.6739, 0.7535], ["O", 0.8317, 0.8616, 0.5382], ["O", 0.9769, 0.7731, 0.5969], ["Al", 0.5708, 0.9923, 0.724], ["O", 0.0208, 0.2555, 0.3006], ["Mg", 0.7812, 0.9008, 0.4627], ["O", 0.2436, 0.1396, 0.8205], ["O", 0.1072, 0.0271, 0.552], ["O", 0.145, 0.6698, 0.3669], ["O", 0.3926, 0.5587, 0.6604], ["O", 0.9686, 0.5739, 0.8424], ["H", 0.6514, 0.689, 0.2906], ["H", 0.287, 0.9482, 0.2108], ["H", 0.2727, 0.3666, 0.2282], ["H", 0.2621, 0.6303, 0.316], ["H", 0.8272, 0.1585, 0.9116], ["H", 0.5641, 0.938, 0.9107], ["H", 0.0057, 0.5216, 0.8555], ["H", 0.4646, 0.4977, 0.856]]}, "structure_after_r2scan": {"lattice_angstrom": [[11.46, 0.0, 0.0], [-5.73, 9.924, 0.0], [0.0, 0.0, 26.866]], "sites_fractional": [["Mo", 0.2408, 0.7432, 0.0663], ["Se", 0.9076, 0.4091, 0.0044], ["Se", 0.9084, 0.4107, 0.1285], ["Mo", 0.4084, 0.0773, 0.0666], ["Se", 0.0747, 0.7432, 0.0042], ["Se", 0.0743, 0.7435, 0.128], ["Mo", 0.2412, 0.2438, 0.0656], ["Se", 0.9088, 0.9115, 0.0041], ["Se", 0.9088, 0.9099, 0.1282], ["Mo", 0.4082, 0.5772, 0.0659], ["Se", 0.0744, 0.2435, 0.0045], ["Se", 0.0759, 0.2438, 0.1285], ["Mo", 0.5743, 0.9096, 0.0671], ["Se", 0.2402, 0.5761, 0.0044], ["Se", 0.2415, 0.5766, 0.128], ["Mo", 0.5748, 0.4102, 0.0659], ["Se", 0.2427, 0.0764, 0.0045], ["Se", 0.2414, 0.079, 0.1274], ["Mo", 0.7417, 0.744, 0.066], ["Se", 0.4077, 0.4102, 0.0036], ["Se", 0.408, 0.4104, 0.1275], ["Mo", 0.909, 0.0774, 0.0667], ["Se", 0.5749, 0.7445, 0.0044], ["Se", 0.5747, 0.7424, 0.1283], ["Mo", 0.7414, 0.244, 0.067], ["Se", 0.4082, 0.9101, 0.0048], ["Se", 0.4071, 0.91, 0.1285], ["Mo", 0.9083, 0.5766, 0.0662], ["Se", 0.575, 0.243, 0.0045], ["Se", 0.5745, 0.2445, 0.1284], ["Mo", 0.0752, 0.9103, 0.0661], ["Se", 0.742, 0.5772, 0.0042], ["Se", 0.7413, 0.5769, 0.1277], ["Mo", 0.0742, 0.4094, 0.0665], ["Se", 0.7409, 0.0765, 0.0062], ["Se", 0.7419, 0.077, 0.1287], ["Mg", 0.7776, 0.8316, 0.6805], ["Mg", 0.48, 0.7429, 0.6386], ["Al", 0.8944, 0.1635, 0.6297], ["Al", 0.7645, 0.2889, 0.612], ["O", 0.7938, 0.3003, 0.4623], ["O", 0.2318, 0.245, 0.4522], ["O", 0.0004, 0.212, 0.5784], ["O", 0.9809, 0.027, 0.47], ["Al", 0.3353, 0.3879, 0.4153], ["O", 0.8823, 0.0249, 0.6596], ["Al", 0.0506, 0.78, 0.6551], ["Al", 0.6431, 0.9305, 0.835], ["O", 0.9483, 0.9737, 0.844], ["O", 0.0044, 0.1377, 0.7391], ["Al", 0.9329, 0.2119, 0.3585], ["O", 0.7384, 0.1236, 0.6025], ["Al", 0.6934, 0.7565, 0.3679], ["Mg", 0.7381, 0.3762, 0.5144], ["O", 0.0104, 0.7802, 0.4846], ["O", 0.0271, 0.3685, 0.3913], ["O", 0.7146, 0.1305, 0.7295], ["O", 0.2753, 0.3501, 0.2612], ["Al", 0.1121, 0.009, 0.8689], ["Al", 0.6221, 0.979, 0.381], ["O", 0.2008, 0.0955, 0.7275], ["Al", 0.5352, 0.3073, 0.6298], ["Mg", 0.3625, 0.5923, 0.4997], ["Al", 0.6566, 0.5065, 0.4357], ["Al", 0.2485, 0.2627, 0.8619], ["O", 0.7443, 0.704, 0.4258], ["O", 0.6668, 0.2986, 0.6652], ["O", 0.595, 0.1164, 0.5161], ["O", 0.139, 0.5216, 0.7141], ["O", 0.5467, 0.0068, 0.4337], ["O", 0.3818, 0.1861, 0.5957], ["O", 0.4061, 0.1546, 0.297], ["Al", 0.0313, 0.0377, 0.6899], ["Al", 0.4707, 0.1311, 0.5515], ["Al", 0.9479, 0.1328, 0.8553], ["O", 0.4182, 0.9841, 0.7013], ["O", 0.1602, 0.1583, 0.6451], ["O", 0.2471, 0.8565, 0.4362], ["Al", 0.8294, 0.0686, 0.7508], ["O", 0.3525, 0.073, 0.5001], ["O", 0.2672, 0.3481, 0.7378], ["O", 0.2061, 0.9348, 0.6302], ["O", 0.9089, 0.1866, 0.9086], ["Al", 0.9109, 0.7138, 0.4294], ["O", 0.746, 0.0224, 0.5035], ["O", 0.5781, 0.8467, 0.5776], ["Al", 0.6147, 0.0075, 0.5598], ["Mg", 0.3853, 0.4999, 0.3096], ["O", 0.3208, 0.7391, 0.5104], ["O", 0.5063, 0.4307, 0.4005], ["O", 0.1836, 0.9464, 0.2258], ["O", 0.1248, 0.0673, 0.3081], ["Mg", 0.5044, 0.4173, 0.7637], ["O", 0.9721, 0.5846, 0.6464], ["O", 0.3038, 0.5179, 0.4309], ["Al", 0.1771, 0.5439, 0.3927], ["O", 0.2742, 0.5654, 0.335], ["Al", 0.2411, 0.666, 0.5681], ["O", 0.8753, 0.4328, 0.7381], ["O", 0.5535, 0.6183, 0.5304], ["O", 0.2892, 0.3288, 0.352], ["O", 0.5824, 0.6347, 0.3217], ["O", 0.6373, 0.3598, 0.7702], ["O", 0.8874, 0.7176, 0.8021], ["Mg", 0.8177, 0.5145, 0.7902], ["Al", 0.2078, 0.0725, 0.6013], ["Al", 0.0411, 0.3631, 0.5481], ["O", 0.1789, 0.7723, 0.79], ["O", 0.0196, 0.2962, 0.4846], ["O", 0.7824, 0.1232, 0.3935], ["O", 0.4141, 0.113, 0.3932], ["Al", 0.4008, 0.0154, 0.4467], ["O", 0.6262, 0.2888, 0.5766], ["Al", 0.163, 0.7219, 0.4849], ["O", 0.6482, 0.776, 0.8206], ["Mg", 0.4254, 0.2648, 0.3565], ["O", 0.9753, 0.8633, 0.688], ["O", 0.7896, 0.5553, 0.548], ["O", 0.5382, 0.9028, 0.784], ["Mg", 0.9225, 0.0548, 0.5353], ["O", 0.1658, 0.1486, 0.9089], ["Al", 0.1522, 0.2383, 0.3067], ["Al", 0.2392, 0.0233, 0.2819], ["O", 0.833, 0.8687, 0.3357], ["O", 0.5409, 0.986, 0.3291], ["Al", 0.5488, 0.7474, 0.7571], ["O", 0.1048, 0.8594, 0.8754], ["O", 0.9018, 0.4019, 0.5649], ["O", 0.8025, 0.0762, 0.8158], ["O", 0.107, 0.2602, 0.8289], ["O", 0.9114, 0.3135, 0.6551], ["O", 0.6479, 0.7049, 0.6328], ["O", 0.7955, 0.8969, 0.7492], ["O", 0.3159, 0.7474, 0.6236], ["Al", 0.0435, 0.7372, 0.831], ["O", 0.096, 0.6685, 0.5487], ["Al", 0.2872, 0.508, 0.7158], ["Al", 0.7008, 0.1228, 0.465], ["O", 0.6353, 0.8429, 0.403], ["O", 0.4043, 0.3981, 0.8385], ["Al", 0.9376, 0.5895, 0.5804], ["Al", 0.0582, 0.1902, 0.445], ["Al", 0.9674, 0.833, 0.5414], ["Al", 0.9617, 0.3934, 0.4476], ["Al", 0.2159, 0.689, 0.7426], ["Al", 0.1519, 0.1922, 0.7749], ["O", 0.2565, 0.9141, 0.3258], ["O", 0.5593, 0.4634, 0.6085], ["Al", 0.9957, 0.9702, 0.3535], ["Al", 0.9805, 0.4679, 0.6869], ["O", 0.4652, 0.0042, 0.5928], ["O", 0.0199, 0.126, 0.3825], ["O", 0.1737, 0.7769, 0.6978], ["O", 0.5675, 0.6004, 0.7306], ["Al", 0.5326, 0.5412, 0.6628], ["Al", 0.7119, 0.2951, 0.7282], ["Mg", 0.2405, 0.9423, 0.7402], ["Al", 0.3454, 0.9106, 0.6403], ["O", 0.5909, 0.4144, 0.4911], ["Al", 0.6597, 0.7576, 0.5687], ["O", 0.6171, 0.9652, 0.894], ["O", 0.0906, 0.56, 0.4557], ["Al", 0.8249, 0.8311, 0.8058], ["O", 0.0257, 0.844, 0.3854], ["O", 0.8215, 0.5377, 0.4258], ["Al", 0.6161, 0.5067, 0.5461], ["O", 0.206, 0.499, 0.5558], ["O", 0.4598, 0.3436, 0.686], ["Al", 0.165, 0.8117, 0.3756], ["O", 0.5757, 0.8452, 0.6978], ["Mg", 0.1808, 0.065, 0.4845], ["Al", 0.4291, 0.0403, 0.3357], ["Al", 0.2862, 0.2459, 0.6902], ["O", 0.3593, 0.6569, 0.7536], ["O", 0.8171, 0.8446, 0.538], ["O", 0.9628, 0.7576, 0.5973], ["Al", 0.5551, 0.9752, 0.7247], ["O", 0.0021, 0.2368, 0.3004], ["Mg", 0.7654, 0.8851, 0.4629], ["O", 0.2263, 0.1286, 0.8198], ["O", 0.0942, 0.0098, 0.5516], ["O", 0.1251, 0.6511, 0.3667], ["O", 0.3786, 0.542, 0.6605], ["O", 0.9544, 0.5601, 0.8434], ["H", 0.6366, 0.6666, 0.2918], ["H", 0.2172, 0.8906, 0.2133], ["H", 0.252, 0.3507, 0.2269], ["H", 0.2453, 0.6181, 0.3161], ["H", 0.8131, 0.1439, 0.9146], ["H", 0.5406, 0.9118, 0.9147], ["H", 0.9899, 0.5082, 0.8582], ["H", 0.4489, 0.4835, 0.8556]]}, "definitions": "The barrier for holes is the channel's valence edge less the insulator's, and that for electrons is the insulator's conduction edge less the channel's. By our own rule, the glass's valence edge passes over one filled level for every 20 anions, which in oxides usually puts it 0.2 to 0.7 eV under the highest, and with nitrogen can put it further. Its conduction edge passes over up to as many empty levels that are spread over fewer than ten atoms.", "run_times": ["r²SCAN and HSE06 on the channel in our DFT code, 2 runs (3 to 12 atoms): 10 to 58 s each on 16 vCPUs (AMD EPYC).", "melt, quench and vibrations of the glass with PET-MAD, 6 runs (120 atoms): 1,024 to 1,135 s each on 4 vCPUs (Intel Xeon).", "r²SCAN relaxation of the glass in our DFT code, 6 runs (120 atoms): 125 to 513 s each on 16 vCPUs (AMD EPYC, Intel Xeon).", "levels of the glass in our DFT code, once with HSE06 and twice with dielectric-dependent PBE0, 6 runs (120 atoms): 179 to 343 s each on 16 vCPUs (AMD EPYC, Intel Xeon).", "melt and quench of the film with PET-MAD, 16 runs (156 atoms): 2,537 to 3,203 s each on 4 vCPUs (AMD EPYC).", "relaxation of the sheet on the film with PET-MAD and D3, 16 runs (192 atoms): 415 to 857 s each on 4 vCPUs (AMD EPYC).", "r²SCAN+rVV10 relaxation of the stack in our DFT code, 16 runs (192 atoms): 64 to 201 s each on 16 vCPUs (AMD EPYC, Intel Xeon)."]}